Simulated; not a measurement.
{"formula": "BaSnS3", "space_group": "Pnma", "property": "relaxed structure and formation energy", "method": {"name": "r²SCAN+rVV10", "program": "dft", "known_error": "On compounds with a large volume per atom in our tests, it missed measured formation enthalpies by 0.06 eV per atom and volumes by 1.7% on average. Its competing phases and elements may have used one too. Put on one zero, their energies agreed within 0.13 meV per atom in nine of ten, but about one magnetic run in fifty ended in another state."}, "notes": ["A learned potential took the relaxation's first steps, and DFT finished it. No distortion of lower symmetry was looked for, except any that an order of spins or orbitals brings, so the crystal may be unstable against one.", "The values with spin–orbit coupling rest on a further run, with no atom moved. All the others leave it out.", "The hull is built from a list of measured and predicted phases of these elements, in the same method. Most of those were relaxed by a learned potential and then loosely by DFT, which in a few left the potential's cell as it was.", "A label such as S1 counts that element's sites, in the structure's order.", "The formation energy is relative to bcc Ba, grey Sn and orthorhombic S₈.", "Our list of phases has no other structure of this formula, so none was compared.", "The gap in r²SCAN+rVV10 is typically 20 to 30% too narrow, by our tests."], "values": {"formation_energy_eV_per_atom": -1.373, "energy_above_hull_meV_per_atom": 0, "cohesive_energy_eV_per_atom": 4.36, "band_gap_eV": 1.15, "gap_is_direct": false, "least_direct_gap_eV": 1.36, "density_g_per_cm3": 4.79, "volume_Å3_per_atom": 24.43, "magnetic_order": "none", "formation_energy_with_spin_orbit_eV_per_atom": -1.37, "band_gap_with_spin_orbit_eV": 1.15, "least_direct_gap_with_spin_orbit_eV": 1.35, "dimensions_of_bonding": 3, "is_polar": false, "nearest_neighbours_Å": {"Sn–S": 2.45, "Ba–S": 3.17}, "neighbours": {"Ba": "9 S at 3.17 to 3.53 Å", "Sn": "6 S (1 at 2.45, 3 at 2.60 and 2 at 2.66 Å) [SnS₆ octahedron, angles 83 to 98°]", "S1": "1 Sn at 2.45 Å and 4 Ba (2 at 3.17 and 2 at 3.19 Å)", "S2": "2 Sn at 2.60 Å (98° apart) and 3 Ba (2 at 3.26 and 1 at 3.28 Å)", "S3": "3 Sn (1 at 2.60 and 2 at 2.66 Å) and 2 Ba at 3.40 and 3.53 Å"}, "shortest_distances_of_other_pairs_Å": {"Sn–Sn": 3.85, "Ba–Ba": 3.93}, "lowest_mixture_of_other_formulas": [{"formula": "BaSn2S5", "space_group": "Pccn", "share_of_atoms": 0.533, "formation_energy_eV_per_atom": -1.047, "structure_is_from": "the Materials Project"}, {"formula": "Ba2SnS4", "space_group": "P2_1/c", "share_of_atoms": 0.467, "formation_energy_eV_per_atom": -1.707, "structure_is_from": "the Materials Project"}], "energy_above_that_mixture_meV_per_atom": -18}, "measured": ["Measured on BaSnS3 (monoclinic): density 4.14 g/cm³ (experimental)."], "structure": {"cell": {"a": 8.533, "b": 3.933, "c": 14.56}, "sites": [["Ba", "4c", 0.0775, 0.25, 0.174], ["Sn", "4c", 0.3322, 0.25, 0.9427], ["S", "4c", 0.21, 0.25, 0.7903], ["S", "4c", 0.3387, 0.25, 0.5025], ["S", "4c", 0.4719, 0.25, 0.1011]], "relaxed_in": "r²SCAN+rVV10", "before_relaxation": {"source": "a calculated one from the Materials Project", "space_group": "Pnma", "cell": {"a": 8.608, "b": 3.96, "c": 14.698}, "sites": [["Ba", "4c", 0.0765, 0.25, 0.1739], ["Sn", "4c", 0.3328, 0.25, 0.9436], ["S", "4c", 0.2126, 0.25, 0.7921], ["S", "4c", 0.3367, 0.25, 0.5023], ["S", "4c", 0.4725, 0.25, 0.0998]]}}, "notes_on_the_results": {"notes": ["Through its 9 S, Ba shares faces with 4 Ba and 1 Sn, edges with 2 Ba and 4 Sn, and corners with 4 Ba and 5 Sn. Through its 6 S, Sn shares a face with 1 Ba, edges with 4 Ba and 4 Sn, and corners with 5 Ba.", "The relaxed crystal is itself among the listed phases, one from the Materials Project, and the Materials Project or the COD lists a sample in its space group.", "No moments survive from a start with parallel spins.", "The band gap is indirect, from a point near k = (0, 0.13, 0) to a point near k = (0.35, 0, 0). The least direct gap lies at a point near k = (0.17, 0, 0). Here k is in the reciprocal axes of the conventional cell."]}, "run_times": {"relaxation_and_ground_state": ["r²SCAN+rVV10 single point, 3 runs (20 atoms): from 11 s (16 k-points) to 27 s (20 k-points, spin-polarised) on 4 vCPUs, summing to 56 s.", "r²SCAN+rVV10 relaxation (20 atoms, 20 k-points, 6 steps): 47 s on 4 vCPUs (Intel Xeon Platinum 8259CL).", "r²SCAN+rVV10 single point with band energies, 3 runs (20 atoms, 20 k-points): from 20 s (bands at 7 k-points) to 30 s (bands at 46 k-points) on 4 vCPUs (Intel Xeon), summing to 71 s.", "r²SCAN+rVV10+SOC single point with band energies (20 atoms, 16 k-points, bands at 12 k-points): 15 s on 16 vCPUs (AMD EPYC).", "Together these used 16 vCPU-minutes."]}}